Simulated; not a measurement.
{"formula": "Hf2ZrC3", "space_group": "P-3m1", "property": "surface energy and work function", "of": {"face": "(1 0 -1 0)", "termination": "half a plane of ZrC, with HfC at 0.95 Å beneath it as cut"}, "method": {"name": "r²SCAN on a slab", "program": "dft", "known_error": "In our r²SCAN tests, work functions were 0.2 eV too low on average and up to 0.7 (37 faces of 16 crystals), and five elements' mean surface energies within 21% of measurement; compounds' are untested."}, "notes": ["The surface stress is rough: in our test on one face of a metal, it went from 0.8 to 1.9 N/m with the mesh and the thickness.", "The cut leaves half of one plane on each side, and a face that ends in a whole plane can have very different values.", "The cut breaks 18.8 Hf–C (2.32 to 2.33 Å) and 11.3 Zr–C (2.35 Å) bonds per nm², for the two new faces together.", "The slab is bare and stoichiometric. A learned potential (PET-OMat) chose its cut and starting positions, from which r²SCAN relaxed it. A reconstruction may have been missed, and no other thickness was tried.", "The values leave out spin–orbit coupling."], "structure": {"cell": {"a": 3.298, "c": 8.08}, "sites": [["Hf", "2d", "1/3", "2/3", 0.3346], ["Zr", "1a", 0, 0, 0], ["C", "1b", 0, 0, 0.5], ["C", "2d", "1/3", "2/3", 0.8301]], "relaxed_in": "r²SCAN", "starting_structure": "a calculated one from the Open Quantum Materials Database", "slab": {"atoms": 60, "thickness_A": 14.3, "surface_cell": {"a": 6.6, "b": 8.08, "gamma": 90.0}}}, "values": {"surface_energy_J_per_m2": 3.48, "work_function_eV": 3.54, "tensile_surface_stress_averaged_over_directions_N_per_m": -0.7, "outer_atoms_move_out_from_slab_middle_A": {"C": -0.2, "Zr": -0.12}}, "ground_state": {"method": "r²SCAN", "program": "dft", "energy_above_hull_meV_per_atom": 3, "magnetic_order": "none"}, "notes_on_the_results": {"notes": ["Another cut of this face gives 3.62 J/m²."]}, "run_times": {"this_property": ["The learned potential PET-OMat, first guess at the structure, which DFT may not use (6 atoms): 12 s on 4 vCPUs (AMD EPYC).", "The learned potential PET-OMat, screening and relaxations of candidate slabs, 3 runs (at most 112 atoms): from 30 s (1 face) to 2.2 min (14 faces) on 16 vCPUs (AMD EPYC), summing to 3.4 min.", "r²SCAN relaxation in a fixed cell (30 atoms, 44 k-points, cell with vacuum, 4 steps): 30 s on 16 vCPUs (AMD EPYC).", "r²SCAN single point (30 atoms, 102 k-points, cell with vacuum): 64 s on 16 vCPUs (Intel Xeon).", "r²SCAN single point (6 atoms, 2,856 k-points): 2.5 min on 4 vCPUs (Intel Xeon Platinum 8259CL).", "r²SCAN relaxation in a fixed cell, 3 runs (cell with vacuum): from 36 s (24 atoms, 77 k-points, 6 steps) to 2.0 min (60 atoms, 30 k-points, 6 steps) on 16 vCPUs (AMD EPYC), summing to 3.2 min.", "r²SCAN single point, 5 runs: from 39 s (24 atoms, 170 k-points, cell with vacuum) to 2.4 min (60 atoms, 63 k-points, cell with vacuum) on 16 vCPUs, summing to 5.7 min.", "r²SCAN single point (6 atoms, 2,737 k-points): 81 s on 4 vCPUs (AMD EPYC).", "Together these used 4.0 vCPU-hours.", "These runs were for 4 cuts of its faces together."]}}